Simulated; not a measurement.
{"series": "Core levels of the products of the adsorption of the chlorosilanes on bare In₀.₅Ga₀.₅As(110)", "what_changes": "the number of Cl", "about": "These values are gathered from the members' own records, and the series may have further members that aren't given here. A pair of members is compared in the methods that have both. The methods disagree on it if two put it in opposite orders, each by more than any stated margin, and it's otherwise too close to tell if one is within that margin. Signs are counted likewise. A percentage is null where the mean size is within the margin. Agreement between methods doesn't show that they're right.", "quantities": [{"quantity": "Si 2p3/2 binding energy from the clean face's vacuum level, in eV", "methods_and_checks": ["Plane-wave PAW DFT in VASP 6.6.1, as the difference of total energies with and without a core hole, corrected on a surface for the hole's periodic images. Each functional takes the same structure, which r²SCAN+rVV10 in our DFT code relaxed, mostly from a learned potential's proposal. Each element's binding energies are tied to one measured line, so the functionals' agreement on their size shows little, and it's their changes between members that test them. The runs have a frozen core, and on our test molecules r²SCAN's 2p shifts of Al, Si, P and S were on average 6 to 7% larger than all-electron PySCF's, by up to 0.6 eV, and some metals' were off by as large a share or more. A small shift whose initial- and final-state parts nearly cancel can be off by a larger one. A member with unlike atoms of an element gives the sort that its note names. Unless the quantity names an element, that atom can be of another element from one member to the next, as the one that binds comes first. Outside metals each face has its own zero, its vacuum level, so a change of binding energy between faces includes that of their potentials, and spectra wouldn't show it as it stands. Members can differ in their site and coverage, and their own records have the known errors."], "members": [{"member": "SiH2Cl2", "note": "2p3/2 of Si in ClH2Si, bonded to 2 H and Cl, and to As of the surface; its sort is unchecked against measurements", "r²SCAN": 106.31, "HSE06": 106.35, "PBEsol": 106.15}, {"member": "SiCl4", "note": "2p3/2 of Si in Cl3Si, bonded to 3 Cl, and to As of the surface; its sort is unchecked against measurements", "r²SCAN": 107.68, "HSE06": 107.76, "PBEsol": 107.43}], "agreement": {"margin": 0.1, "all methods": {"on_each_member's_sign": {"agree": 2, "disagree": 0}, "on_each_pair's_order": {"agree": 1, "disagree": 0}}, "HSE06 against r²SCAN": {"on_each_member's_sign": {"agree": 2, "disagree": 0}, "on_each_pair's_order": {"agree": 1, "disagree": 0}, "mean_difference": 0.06, "mean_absolute_difference_as_percent_of_the_mean_size": 0.1, "mean_absolute_difference_in_changes_between_members_as_percent_of_their_mean_size": 2.9}, "PBEsol against r²SCAN": {"on_each_member's_sign": {"agree": 2, "disagree": 0}, "on_each_pair's_order": {"agree": 1, "disagree": 0}, "mean_difference": -0.205, "mean_absolute_difference_as_percent_of_the_mean_size": 0.2, "mean_absolute_difference_in_changes_between_members_as_percent_of_their_mean_size": 6.6}}}, {"quantity": "shift of the named atom's line from the free molecule's, in eV", "methods_and_checks": ["Plane-wave PAW DFT in VASP 6.6.1, as the difference of total energies with and without a core hole, corrected on a surface for the hole's periodic images. Each functional takes the same structure, which r²SCAN+rVV10 in our DFT code relaxed, mostly from a learned potential's proposal. Each element's binding energies are tied to one measured line, so the functionals' agreement on their size shows little, and it's their changes between members that test them. The runs have a frozen core, and on our test molecules r²SCAN's 2p shifts of Al, Si, P and S were on average 6 to 7% larger than all-electron PySCF's, by up to 0.6 eV, and some metals' were off by as large a share or more. A small shift whose initial- and final-state parts nearly cancel can be off by a larger one. A member with unlike atoms of an element gives the sort that its note names. Unless the quantity names an element, that atom can be of another element from one member to the next, as the one that binds comes first. Outside metals each face has its own zero, its vacuum level, so a change of binding energy between faces includes that of their potentials, and spectra wouldn't show it as it stands. Members can differ in their site and coverage, and their own records have the known errors."], "members": [{"member": "SiH2Cl2", "note": "2p3/2 of Si in ClH2Si, bonded to 2 H and Cl, and to As of the surface; counted from free SiH2Cl2's Si bonded to 2 H and 2 Cl; its sort is unchecked against measurements", "r²SCAN": -2.53, "HSE06": -2.53, "PBEsol": -2.59}, {"member": "SiCl4", "note": "2p3/2 of Si in Cl3Si, bonded to 3 Cl, and to As of the surface; counted from free SiCl4's Si bonded to 4 Cl; its sort is unchecked against measurements", "r²SCAN": -2.52, "HSE06": -2.51, "PBEsol": -2.56}], "agreement": {"margin": 0.1, "all methods": {"on_each_member's_sign": {"agree": 2, "disagree": 0}, "on_each_pair's_order": {"agree": 0, "disagree": 0, "too_close_to_tell": 1}}, "HSE06 against r²SCAN": {"on_each_member's_sign": {"agree": 2, "disagree": 0}, "on_each_pair's_order": {"agree": 0, "disagree": 0, "too_close_to_tell": 1}, "mean_difference": 0.005, "mean_absolute_difference_as_percent_of_the_mean_size": 0.2, "mean_absolute_difference_in_changes_between_members_as_percent_of_their_mean_size": null}, "PBEsol against r²SCAN": {"on_each_member's_sign": {"agree": 2, "disagree": 0}, "on_each_pair's_order": {"agree": 0, "disagree": 0, "too_close_to_tell": 1}, "mean_difference": -0.05, "mean_absolute_difference_as_percent_of_the_mean_size": 2.0, "mean_absolute_difference_in_changes_between_members_as_percent_of_their_mean_size": null}}}, {"quantity": "Cl 2p3/2 binding energy from the clean face's vacuum level, in eV", "methods_and_checks": ["Plane-wave PAW DFT in VASP 6.6.1, as the difference of total energies with and without a core hole, corrected on a surface for the hole's periodic images. Each functional takes the same structure, which r²SCAN+rVV10 in our DFT code relaxed, mostly from a learned potential's proposal. Each element's binding energies are tied to one measured line, so the functionals' agreement on their size shows little, and it's their changes between members that test them. The runs have a frozen core, and on our test molecules r²SCAN's 2p shifts of Al, Si, P and S were on average 6 to 7% larger than all-electron PySCF's, by up to 0.6 eV, and some metals' were off by as large a share or more. A small shift whose initial- and final-state parts nearly cancel can be off by a larger one. A member with unlike atoms of an element gives the sort that its note names. Unless the quantity names an element, that atom can be of another element from one member to the next, as the one that binds comes first. Outside metals each face has its own zero, its vacuum level, so a change of binding energy between faces includes that of their potentials, and spectra wouldn't show it as it stands. Members can differ in their site and coverage, and their own records have the known errors."], "members": [{"member": "SiH2Cl2", "note": "2p3/2 of Cl, bonded to Ga of the surface; its sort is unchecked against measurements", "r²SCAN": 202.78, "HSE06": 202.74, "PBEsol": 202.81}, {"member": "SiCl4", "note": "2p3/2 of Cl, bonded to Ga of the surface; its sort is unchecked against measurements", "r²SCAN": 202.77, "HSE06": 202.73, "PBEsol": 202.8}], "agreement": {"margin": 0.1, "all methods": {"on_each_member's_sign": {"agree": 2, "disagree": 0}, "on_each_pair's_order": {"agree": 0, "disagree": 0, "too_close_to_tell": 1}}, "HSE06 against r²SCAN": {"on_each_member's_sign": {"agree": 2, "disagree": 0}, "on_each_pair's_order": {"agree": 0, "disagree": 0, "too_close_to_tell": 1}, "mean_difference": -0.04, "mean_absolute_difference_as_percent_of_the_mean_size": 0.0, "mean_absolute_difference_in_changes_between_members_as_percent_of_their_mean_size": null}, "PBEsol against r²SCAN": {"on_each_member's_sign": {"agree": 2, "disagree": 0}, "on_each_pair's_order": {"agree": 0, "disagree": 0, "too_close_to_tell": 1}, "mean_difference": 0.03, "mean_absolute_difference_as_percent_of_the_mean_size": 0.0, "mean_absolute_difference_in_changes_between_members_as_percent_of_their_mean_size": null}}}, {"quantity": "shift from the substrate's own line, of a surface atom that the species has changed, in eV", "methods_and_checks": ["Plane-wave PAW DFT in VASP 6.6.1, as the difference of total energies with and without a core hole, corrected on a surface for the hole's periodic images. Each functional takes the same structure, which r²SCAN+rVV10 in our DFT code relaxed, mostly from a learned potential's proposal. Each element's binding energies are tied to one measured line, so the functionals' agreement on their size shows little, and it's their changes between members that test them. The runs have a frozen core, and on our test molecules r²SCAN's 2p shifts of Al, Si, P and S were on average 6 to 7% larger than all-electron PySCF's, by up to 0.6 eV, and some metals' were off by as large a share or more. A small shift whose initial- and final-state parts nearly cancel can be off by a larger one. A member with unlike atoms of an element gives the sort that its note names. Unless the quantity names an element, that atom can be of another element from one member to the next, as the one that binds comes first. Outside metals each face has its own zero, its vacuum level, so a change of binding energy between faces includes that of their potentials, and spectra wouldn't show it as it stands. Members can differ in their site and coverage, and their own records have the known errors."], "members": [{"member": "SiH2Cl2", "note": "3d5/2 of surface As bonded to 2 Ga and In, and to Si of the species; its sort is unchecked against measurements", "r²SCAN": 0.53, "HSE06": 0.55, "PBEsol": 0.48}, {"member": "SiCl4", "note": "3d5/2 of surface As bonded to 2 Ga and In, and to Si of the species; its sort is unchecked against measurements", "r²SCAN": 0.65, "HSE06": 0.68, "PBEsol": 0.58}], "agreement": {"margin": 0.1, "all methods": {"on_each_member's_sign": {"agree": 2, "disagree": 0}, "on_each_pair's_order": {"agree": 0, "disagree": 0, "too_close_to_tell": 1}}, "HSE06 against r²SCAN": {"on_each_member's_sign": {"agree": 2, "disagree": 0}, "on_each_pair's_order": {"agree": 1, "disagree": 0}, "mean_difference": 0.025, "mean_absolute_difference_as_percent_of_the_mean_size": 4.2, "mean_absolute_difference_in_changes_between_members_as_percent_of_their_mean_size": 8.3}, "PBEsol against r²SCAN": {"on_each_member's_sign": {"agree": 2, "disagree": 0}, "on_each_pair's_order": {"agree": 0, "disagree": 0, "too_close_to_tell": 1}, "mean_difference": -0.06, "mean_absolute_difference_as_percent_of_the_mean_size": 10.2, "mean_absolute_difference_in_changes_between_members_as_percent_of_their_mean_size": 16.7}}}]}